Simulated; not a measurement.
{"step": "Hf(CH3)2* → Hf(CH2)(CH3)* + H*", "face": "HfN(100)", "about": "Part of a network of reactions for the thermal atomic layer deposition of HfN on itself. The slab was cut from the crystal at rev-vdW-DF2's lattice (a = 4.529 Å), and is 6.9 Å thick, with its lowest 50% of atoms held and Hf and N outermost. In rev-vdW-DF2 it had the lowest surface energy of 6 endings with the film's own formula, of 6 low-index faces that aren't polar, each in its smallest cell. In rev-vdW-DF2's tests of this slab with Cl, CO and an adatom, a finer k-mesh than the energies' moved an energy of adsorption by up to 0.02 eV (1.1%), a wider cell (where the site was the same) by 0.01 eV (0.6%), and more held layers by 0.07 eV (3.0%), where the percentages are of those energies' mean size. Its low work function can bring the program's warning of density in the vacuum, but 7.5 Å more vacuum moved the energies of NH₃, NH₂ and Br by at most 0.001 eV (0.1% of their binding). Vibrations are taken on a rigid slab, so by the reduced mass the stretch of a bond to one of its N, other than H's, can be a quarter or more too low.", "method": "Plane-wave PAW DFT in our DFT code. rev-vdW-DF2 made the structures and vibrations, from starts that learned potentials proposed, and r²SCAN+rVV10, optB88-vdW and RPBE are single points on those structures. optB88-vdW is close kin to rev-vdW-DF2, so their agreement shows little, and RPBE has no dispersion, so it binds large fragments too weakly. A star marks what is adsorbed. Each fragment is alone in its cell on a clean face, where a film that grows is crowded and rough. Energies are electronic, with no zero-point energy unless they say so. The slab is Hf40N40, with its lowest 40 atoms held, in a cell of 1.03 nm² by 25 Å, with a dipole correction. Its k-mesh is 2×2 shifted for structures and 3×3 for energies, which are extrapolated from a Gaussian smearing of 0.2 eV. Each energy had a search for lower electronic states. rev-vdW-DF2's also tested for a magnet, and the other methods have spin only where it found one. Wavenumbers are with the slab held still, so by the reduced mass the stretch of a bond to one of its atoms is too low, by up to about half where that atom is much the lighter. Reactants and products are each at their lowest found, and apart, from runs that aren't among those timed here. Atoms count as bonded within 1.22 times the sum of their covalent radii plus 0.1 Å, and hollows of different stacking aren't told apart.", "search": "The learned potential PET-MAD began 18 scans and 40 guesses with the bonds half made, and refined the lowest, which it also tried at 24 other places. Another learned potential climbed from 32 copies of the lowest tops. DFT tried 1 of the lowest paths, and a lower one may exist. Moves between sites and conformers are taken to be faster than the step. One calculator jumped between all these structures, which is the likely cause of any warning on its trajectory's energy.", "known_errors": ["Against 15 barriers of small molecules on Ru, Rh, Ir and NiAl, derived from measurements (three are those of functionals that match molecular beams, one of them RPBE), the mean absolute error was 0.41 eV (46% of the mean size) in rev-vdW-DF2, 0.50 (55%) in r²SCAN+rVV10, 0.35 (39%) in optB88-vdW and 0.16 (18%) in RPBE. On average rev-vdW-DF2 put the 7 from the gas 0.56 eV (77%) too low, the 5 splittings on the surface 0.29 eV (31%) too low and the 3 recombinations 0.28 eV (22%) too high. In rev-vdW-DF2, 29 differences between them of over 0.2 eV (0.87 on average) were 58% off, and 86% had the right sign. So rev-vdW-DF2 missed our pass mark (0.2 eV and 25%, with differences under 50% off and 85% right in sign). RPBE met it. Trends between faces are barely tested. No measured case had a halogen, a precursor or a large ligand, or was on Mo or a silicide.", "In all 26 whole reactions that were checked against tabulated enthalpies (of metal halides, carbonyls and RuO₄), all four methods put the way from the gaseous precursor to the film too far uphill, by a mean 1.6 to 1.9 eV a molecule (47% to 57% of the mean size). Their spread doesn't show this error, and how it's shared among the steps is unknown.", "A random 162 steps were searched again on PET-MAD alone, about three times as hard and from another seed. In rev-vdW-DF2 its top was over 0.1 eV lower (about 14% of a typical barrier) in 24, and that much higher in 11. Only 10 of the lower ones were converged saddles that lead to the products, and those were at most 0.5 eV lower.", "As a test of the program alone, VASP made r²SCAN+rVV10 single points on the same structures for 1099 steps of smaller fragments without spin. Its barriers differed from our DFT code's by a mean 0.004 eV (0.6% of their mean size), and by at most 0.03."], "outcome": "The top is a saddle that was converged on DFT's forces, with a negative curvature along its mode. DFT relaxations from its two sides gave the structures before and after it. Those could stop at 0.05 eV/Å, so either may be a shelf and no true minimum.", "top_above_the_reactants_eV": {"rev-vdW-DF2": 0.72, "r²SCAN+rVV10": 0.72, "optB88-vdW": 0.75, "RPBE": 0.75, "range": "0.03 eV, 4% of their mean size (0.03 eV without RPBE)"}, "reaction_energy_eV": {"rev-vdW-DF2": 0.13, "r²SCAN+rVV10": -0.13, "optB88-vdW": -0.02, "RPBE": -0.03, "range": "0.26 eV, of values near zero (0.26 eV without RPBE)", "signs": "differ"}, "rates": {"about": "By transition-state theory, at kT/h over the highest in free energy of the top and the two sides, with no tunnelling, diffusion or count of equivalent paths. Where two fragments meet, a constant is per site, and is to be multiplied by both coverages. The adsorbate's atoms vibrate harmonically on a rigid slab, with imaginary modes and those under 50 cm⁻¹ raised to that, which understates the entropy of what is loosely bound.", "°C": [200, 300, 400], "forward": {"rev-vdW-DF2_zero_point_change_to_the_top_eV": -0.13, "rev-vdW-DF2_prefactor_over_the_top_at_300_°C_per_s": "5.8e+12", "log10_rate_constant_per_s": {"rev-vdW-DF2": [6.4, 7.6, 8.4], "r²SCAN+rVV10": [6.5, 7.6, 8.4], "optB88-vdW": [6.2, 7.4, 8.2], "RPBE": [6.1, 7.3, 8.2], "range": [0.4, 0.3, 0.2], "range_without_RPBE": [0.3, 0.2, 0.2]}}, "backward": {"rev-vdW-DF2_zero_point_change_to_the_top_eV": 0.02, "rev-vdW-DF2_prefactor_over_the_top_at_300_°C_per_s": "3.5e+12", "log10_rate_constant_per_s": {"rev-vdW-DF2": [6.1, 7.2, 8.0], "r²SCAN+rVV10": [3.4, 5.0, 6.1], "optB88-vdW": [4.2, 5.7, 6.7], "RPBE": [4.0, 5.5, 6.5], "range": [2.7, 2.2, 1.9], "range_without_RPBE": [2.7, 2.2, 1.9]}}}, "in_rev-vdW-DF2": {"apart": {"Hf(CH3)2*": "Hf to 4 Hf and 1 N; C to 1 Hf (×2)", "Hf(CH2)(CH3)*": "Hf to 4 Hf and 1 N; C to 1 Hf (×2)", "H*": "H to 1 Hf"}, "along_the_path": {"before": {"eV_against_the_top_on_the_structures_mesh": -0.7, "parting_C6–H8_Å": 1.13, "bonded": "Hf to 4 Hf and 1 N; C to 1 Hf (×2)"}, "top": {"eV_against_the_top_on_the_structures_mesh": 0.0, "parting_C6–H8_Å": 1.57, "bonded": "Hf to 4 Hf and 1 N; C to 1 Hf (×2)"}, "after": {"eV_against_the_top_on_the_structures_mesh": -1.06, "parting_C6–H8_Å": 2.86, "bonded": "Hf to 4 Hf and 1 N; C to 1 Hf (×2); H to 1 Hf"}}, "at_the_top": {"bonds_to_the_slab_Å": {"Hf1–N(s)": [2.08], "Hf1–Hf(s)": [3.09, 3.13, 3.13, 3.14], "C2–Hf(s)": [2.53], "C6–Hf(s)": [2.45]}, "own_bonds_Å": {"Hf1–C2": 2.29, "C2–H3": 1.11, "C2–H4": 1.12, "C2–H5": 1.1, "Hf1–C6": 2.12, "C6–H7": 1.1, "Hf1–H8": 1.91, "Hf1–H9": 2.17, "C6–H9": 1.15}, "bader_charge_e": -0.39, "bader_charges_e": {"Hf1": 1.36, "C2": -0.62, "H3": -0.02, "H4": -0.05, "H5": 0.03, "C6": -0.75, "H7": 0.02, "H8": -0.27, "H9": -0.08}, "work_function_eV": {"clean": 2.87, "with_it": 2.86}, "d_band_centre_of_the_bonded_atoms_when_clean_eV": 1.44, "largest_move_of_a_slab_atom_Å": 0.15, "wavenumbers_cm-1": "1165i 77 94 115 135 159 174 257 273 303 413 450 499 570 660 751 770 1118 1351 1366 1380 1570 2549 2752 2851 2990 3033", "structure_Å": "Hf1 0.00 0.00 2.04; C2 -2.00 1.01 2.50; H3 -1.45 1.71 3.17; H4 -2.19 0.07 3.07; H5 -3.00 1.46 2.37; C6 2.03 -0.48 2.37; H7 3.07 -0.35 2.69; H8 1.61 1.01 2.11; H9 1.50 -1.02 3.23; Hf(s) -2.04 1.04 -0.04; Hf(s) -0.99 -2.10 -0.06; Hf(s) 1.08 2.08 -0.04; Hf(s) 2.12 -1.07 0.00; N(s) 0.04 0.00 -0.04"}}, "run_times": ["a search for a fragment's poses with the learned potential PET-MAD (89 atoms): 538 s on 16 vCPUs (AMD EPYC).", "a search for a step's saddles with the learned potential PET-MAD (89 atoms): 1,148 s on 16 vCPUs (Intel Xeon).", "rev-vdW-DF2 search for a saddle and its ends in our DFT code, with the learned potential PET-MAD choosing the steps (89 atoms): 1,163 s on 16 vCPUs (Intel Xeon).", "rev-vdW-DF2 relaxation of a slab in our DFT code (80 atoms): 41 s on 16 vCPUs (AMD EPYC).", "rev-vdW-DF2 single point on a slab in our DFT code, with a search for lower electronic states, 3 runs (80 to 89 atoms): 50 to 641 s each on 16 vCPUs (AMD EPYC, Intel Xeon).", "r²SCAN+rVV10 single point on a slab in our DFT code, with a search for lower electronic states, 2 runs (80 to 89 atoms): 185 to 426 s each on 16 vCPUs (AMD EPYC, Intel Xeon).", "optB88-vdW single point on a slab in our DFT code, with a search for lower electronic states, 2 runs (80 to 89 atoms): 68 to 122 s each on 16 vCPUs (AMD EPYC).", "RPBE single point on a slab in our DFT code, with a search for lower electronic states, 2 runs (80 to 89 atoms): 60 to 94 s each on 16 vCPUs (AMD EPYC).", "searches for saddles and their ends with a learned potential, and not DFT (89 atoms): 24 s on one shared H100.", "rev-vdW-DF2 force constants of an adsorbate by finite differences in our DFT code, 2 runs (89 atoms): 619 to 977 s each on 16 vCPUs (AMD EPYC, Intel Xeon)."]}